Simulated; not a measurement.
{"formula": "Pa2NiBi4", "space_group": "P-4m2", "property": "Bader charges", "method": {"name": "r²SCAN+rVV10, with Bader's analysis of the density", "program": "our DFT code", "known_error": "In our tests on over 100 crystals, our DFT code's and VASP's mean charges of an element differed by 0.01 e in the median, and by about 0.3 e at most, in perchlorates, where our DFT code's match a calculation with all the electrons."}, "notes": ["Sites are numbered by element in the order of the structure's list, and are given only where an element's atoms differ by 0.05 e or more.", "A Bader charge is not an oxidation state: in a salt it's usually smaller, and in an alloy it also counts how the atoms share the space.", "Our own script averages the atoms' charges, and gives any maximum of the density on a bond between two like atoms of a non-metal or metalloid to those atoms.", "Electrons between the atoms, as in an electride, count as an atom's unless the density has a maximum there.", "The values leave out spin–orbit coupling.", "The remaining notes are on the crystal's structure and ground state.", "Few compounds of Pa have been made, so a missing competing phase is likelier than usual.", "A partly filled 5f shell has several states in r²SCAN, and a calculation can end in one that is up to 0.1 eV per atom above the lowest, with another gap and another ranking of the magnetic orders. In our tests, r²SCAN's volumes for metals with moments on uranium, plutonium or americium ran from 6% too small to 15% too large.", "The ground state's moments on protactinium are the spins alone, without the orbital moments that spin–orbit coupling brings. The real moments on protactinium, and their order, may be quite different, and in many such metals they vanish.", "DFT can miss strong correlation in the 5f bands of protactinium, so the real states at the Fermi level may be quite different.", "r²SCAN+rVV10 can give a metal moments that are too large, or that the real one lacks, and can choose the wrong order."], "caution": "The crystal's structure or ground state is in some doubt; see the notes after the results.", "structure": {"cell": {"a": 4.504, "c": 9.082}, "sites": [["Pa", "2g", 0, 0.5, 0.2213], ["Ni", "1a", 0, 0, 0], ["Bi", "1c", 0.5, 0.5, 0.5], ["Bi", "1d", 0, 0, 0.5], ["Bi", "2g", 0, 0.5, 0.8502]], "relaxed_in": "r²SCAN+rVV10", "starting_structure": "a guess, made by putting other elements into another crystal's structure, and relaxing or resizing it with learned potentials"}, "values": {"mean_charges_e": {"Pa": 1.54, "Ni": -0.58, "Bi": -0.63}, "charges_of_unlike_sites_e": {"Bi1": -0.48, "Bi2": -0.5, "Bi3": -0.76}, "mean_basin_volumes_Å3": {"Pa": 23.4, "Ni": 15.2, "Bi": 30.6}}, "ground_state": {"method": "r²SCAN+rVV10", "program": "our DFT code", "energy_above_hull_meV_per_atom": 0, "magnetic_order": "antiferromagnetic"}, "notes_on_the_results": {"notes": ["The remaining notes are on the crystal's structure and ground state.", "Spin–orbit coupling takes the ground state's density of states at the Fermi level from 0.95 to 1.35 per eV per atom. So large a change may come from a sharp peak, and is then unreliable.", "Spin–orbit coupling takes the ground state's largest spin moment from 0.82 to 0.39 μB."]}, "run_times": {"this_property": ["Our DFT code, r²SCAN+rVV10 single point with Bader charges (7 atoms, 512 k-points, spin-polarised): 3.0 min on 16 vCPUs (Intel Xeon)."]}}